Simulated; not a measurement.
{"formula": "Na4Sc3VSe8", "space_group": "R-3m", "property": "Bader charges", "method": {"name": "r²SCAN, with Bader's analysis of the density", "program": "our DFT code", "known_error": "In our tests on over 100 crystals, our DFT code's and VASP's mean charges of an element differed by 0.01 e in the median, and by about 0.3 e at most, in perchlorates, where our DFT code's match a calculation with all the electrons."}, "notes": ["Sites are numbered by element in the order of the structure's list, and are given only where an element's atoms differ by 0.05 e or more.", "A Bader charge is not an oxidation state: in a salt it's usually smaller, and in an alloy it also counts how the atoms share the space.", "Our own script averages the atoms' charges, and gives any maximum of the density on a bond between two like atoms of a non-metal or metalloid to those atoms.", "The remaining notes are on the crystal's structure and ground state.", "r²SCAN can choose the wrong magnetic order, or give one to a crystal that really has none."], "caution": "The crystal's structure or ground state is in some doubt; see the notes after the results.", "values": {"mean_charges_e": {"Na": 0.86, "Sc": 1.82, "V": 1.47, "Se": -1.29}, "charges_of_unlike_sites_e": {"Se1": -1.34, "Se2": -1.28}, "mean_basin_volumes_Å3": {"Na": 9.4, "Sc": 10.7, "V": 11.2, "Se": 34.9}}, "structure": {"cell": {"a": 7.768, "c": 20.652}, "sites": [["Na", "3a", 0, 0, 0], ["Na", "9e", 0.5, 0, 0], ["Sc", "9d", 0.5, 0, 0.5], ["V", "3b", 0, 0, 0.5], ["Se", "6c", 0, 0, 0.2403], ["Se", "18h", 0.1622, 0.8378, 0.5719]], "relaxed_in": "r²SCAN", "starting_structure": "a calculated one from the Alexandria database"}, "ground_state": {"method": "r²SCAN", "program": "our DFT code", "energy_above_hull_meV_per_atom": 11, "magnetic_order": "antiferromagnetic"}, "notes_on_the_results": {"notes": ["The remaining notes are on the crystal's structure and ground state.", "Without a U, the gap in r²SCAN of a compound with moments on an open d shell can be several times too narrow."]}, "run_times": {"this_property": ["Our DFT code, r²SCAN single point with Bader charges (32 atoms, 60 k-points, spin-polarised): 3.7 min on 16 vCPUs (Intel Xeon)."]}}